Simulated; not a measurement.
{"formula": "MnAt2", "space_group": "P-3m1", "property": "refractive index and optical absorption", "method": {"name": "r²SCAN+rVV10 by independent particles, moved to HSE06's gap, without excitons, local fields, phonons or spin–orbit coupling", "program": "dft", "known_error": "We have no test on magnets, and in our tests on 54 other crystals with direct gaps over 1.2 eV, it missed the refractive index measured below the gap by 3% on average."}, "notes": ["In a magnet one shift for all transitions is crude, and those within an ion's own shell, which colour many such crystals, are missing. Its magnetic order, with its orbitals, has less symmetry than the given structure, and so adds to any difference between polarisations. Domains, or warmth, would average that part out. Local fields would lower the index and the absorption most for light polarised perpendicular to its layers. In our tests on four layered semiconductors, that index less the one within the layers was 0.2 to 0.6 too high, so a large birefringence may be half the real one, and a small one many times too small or of the wrong sign. If p, d or f levels of At form a band edge, spin–orbit coupling mixes them, which can brighten a weak or forbidden transition, though not one that parity forbids, and can shrink the spread between polarisations.", "The onsets share the error of HSE06's gap. In our tests on 44 magnetic insulators of 3d metals, HSE06 missed the measured gap, mostly an edge of absorption, by 0.7 eV on average, and was usually too wide.", "The remaining notes are on the crystal's structure and ground state.", "Nearly all the compounds of At from which the hull is built are copies of like elements' compounds, so a missing competing phase is likelier than usual.", "Spin–orbit coupling, left out unless a result names it, is strong in At. In our r²SCAN tests it raised four astatides' formation energies by 0.2 eV per At atom, lowered KAtF₄'s by as much, and narrowed the astatides' gaps by up to 0.9 eV.", "Without a U, the gap in r²SCAN+rVV10 of a compound with moments on an open d shell can be several times too narrow.", "With spin–orbit coupling a gap in r²SCAN+rVV10 is usually too narrow, so it needn't be nearer the real one than the gap without.", "r²SCAN+rVV10 can choose the wrong magnetic order, or give one to a crystal that really has none."], "caution": "Some of these results are doubtful; see the notes after them.", "values": {"refractive_index_at_long_wavelengths": 2.35, "electronic_permittivity": 5.53, "refractive_index_at_589_nm": 2.48, "refractive_index_at_589_nm_by_polarisation": {"across c": 2.51, "along c": 2.42}, "birefringence_at_long_wavelengths": 0.071, "birefringence_at_589_nm": 0.094, "abbe_number": 13, "onset_of_direct_absorption_at_1_per_μm_eV": 3.25, "onset_above_band_gap_eV": 0.31, "onset_of_direct_absorption_at_10_per_μm_eV": 3.6, "direct_absorption_at_589_nm_per_μm": 0, "efficiency_of_an_ideal_solar_cell_0.5_μm_thick_by_direct_absorption_percent": 2.3}, "structure": {"cell": {"a": 4.228, "c": 7.009}, "sites": [["Mn", "1a", 0, 0, 0], ["At", "2d", "1/3", "2/3", 0.2465]], "relaxed_in": "r²SCAN+rVV10", "starting_structure": "a guess, made by putting other elements into another crystal's structure, with its cell estimated from like compounds, by learned potentials and a fit to DFT's volumes"}, "ground_state": {"method": "r²SCAN+rVV10", "program": "dft", "energy_above_hull_meV_per_atom": 0, "magnetic_order": "antiferromagnetic"}, "notes_on_the_results": {"notes": ["Every transition is moved up by 0.92 eV, which makes the least direct gap 3.17 eV, as in HSE06. The band gap in HSE06 is 2.94 eV, and without phonons nothing is absorbed between the two.", "The transition across r²SCAN+rVV10's least direct gap is weak: its Kane energy 2|p|²/m is 0.03 eV, as a mean over polarisations (0.05 across c and 0.00 along c). Several states lie at each end, and the Kane energy is summed over those at one end. The first transition at that point whose mean Kane energy is 1 eV or more lies 1.81 eV higher.", "Some polarisation reaches 1 per μm at 3.20 eV, and at 3.35 eV all of them do, a spread of 0.15 eV. By axis, it is first reached at 3.23 eV across c and 3.34 eV along c.", "Up to 10 eV, the mean ε₂, smoothed by 0.1 eV, has peaks of 6.6 at 4.9 eV, 8.8 at 6.5 eV and 5.4 at 9.5 eV.", "Sunlight (AM1.5G) offers 2.2 mA/cm² above the band gap of 2.94 eV, of which a film 500 nm thick on a mirror, with no reflection at its front, absorbs 1.0 by direct transitions. With only the radiative loss of a perfect absorber with that gap, a film's efficiency would be 2.3%.", "The order of its spins splits polarisations that the given structure makes alike, so the spread of the onsets is unsure, and the birefringence may owe something to that order.", "Spin–orbit coupling, which is left out, narrows the band gap by an estimated 0.54 eV, and may move the onsets by as much. The Abbe number would be lower, with the edge so near to blue light. A solar cell's efficiency could be far from this one."]}, "run_times": {"this_property": ["HSE06 single point with band energies (12 atoms, 3×3×3 k-mesh, bands at 14 k-points, spin-polarised): 3.1 min on 16 vCPUs (AMD EPYC).", "r²SCAN+rVV10 single point with independent-particle optics, 2 runs (12 atoms, 144 k-points, spin-polarised): 50 s (1 k-point for the optics, 45 empty bands) and 32 min (94 empty bands, k·p interpolation between the k-points) on 16 vCPUs (AMD EPYC).", "Together these used 9.6 vCPU-hours."]}}